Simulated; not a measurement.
{"formula": "CoAs3", "space_group": "Im-3", "property": "the optical frequencies, with the atoms that move in each", "method": {"name": "lattice dynamics at Γ, starting from the crystal as relaxed in LAK", "program": "VASP 6.6.1", "run_in": "LAK", "as_run": ["VASP calculated the vibrations at Γ from displacements in LAK, for the relaxed crystal."], "in_general": "The harmonic frequencies at the zone centre of the primitive cell are calculated in the ground state's own method and magnetic order, for a metal or an insulator. They leave out the longitudinal shift, anharmonicity and the rest of the zone, so they can't show that a crystal is stable. Against 15 or more crystals' measurements, r²SCAN's and HSE06's highest frequency was typically 2 or 3% off, more if soft. Our DFT code gives the force constants, or VASP the forces on displaced atoms, from which our own scripts take them. The scripts impose the crystal's symmetry and the acoustic sum rule, and find the modes."}, "notes": ["VASP calculated the vibrations at Γ from displacements in LAK, for the relaxed crystal."], "values": {"lowest_optical_vibration_at_Γ_in_cm⁻¹": 121, "highest_vibration_at_Γ_without_the_longitudinal_shift_in_cm⁻¹": 303}, "structure": {"cell": {"a": 8.34}, "sites": [["Co", "8c", 0.25, 0.25, 0.25], ["As", "24g", 0, 0.149, 0.3438]], "relaxed_in": "LAK", "starting_structure": "a measured one from the Crystallography Open Database"}, "notes_on_the_results": {"notes": ["Optical vibrations at Γ in cm⁻¹, each with the element that has the largest share of its kinetic energy: 121 (×3, 98% As), 130 (×3, 100% As), 159 (×3, 88% As), 164 (64% As), 170 (×3, 100% As), 180 (×2, 61% As), 198 (×2, 100% As), 204 (×3, 87% As), 206 (×3, 100% As), 214 (100% As), 229 (×3, 100% As), 237 (×3, 53% As), 254 (100% As), 264 (×2, 100% As), 278 (×3, 79% Co), 289 (64% Co), 294 (×3, 57% Co), 297 (×2, 61% Co), 303 (×3, 69% Co). In a polar crystal these are the transverse frequencies.", "Each element's frequency in cm⁻¹, if one of its atoms moved in every primitive cell, all in step, with the other atoms held, as a root mean square over sites and directions: Co 262 and As 201. The root mean square of all the frequencies at Γ, with the three acoustic ones as zero, is 218 cm⁻¹."]}, "run_times": {"this_calculation": ["VASP, LAK forces in one displaced cell for Γ phonons, 6 runs (16 atoms, 5×5×5 k-mesh): 9.6 to 28 min each on 16 vCPUs, summing to 2.0 h."]}}